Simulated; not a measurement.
{"formula": "La2Pd4Sn3Ge", "space_group": "P-4m2", "property": "orbital make-up of the electronic states", "method": {"name": "r²SCAN, with Löwdin's projections of the states", "program": "our DFT code", "known_error": "In our tests on 61 crystals, our DFT code and VASP agreed within 0.05 eV on a centre and 1 point on a share nine times in ten, but another choice of orbitals often changes a share by 10 to 60% of itself, and typically moves a centre by 0.1 eV, or by 0.3 for an early metal's d and 0.7 for a metal's p."}, "notes": ["Our DFT code projects the states on free atoms' orbitals, made orthogonal by Löwdin's method, and our own script averages over energy, so counts and shares are approximate.", "A shell's centre is the mean energy of the middle 80% of its filled states, over all its element's atoms, and its marks are the means around their 10% and 90% points. Its count includes its share of the bonds, so a formally empty shell has one too.", "Energies are from the Fermi level, and states are counted down to −12 eV, or −17 for La 5d, Sn 5s, Sn 5p, Ge 4s and Ge 4p. A shell may have gaps between its marks, so its centre is a mean and needn't be a level. Weight in a distant band can pull a mark far out, and the centre too.", "Densities of states are of both spins, and are converged to about 5%, except beside narrow peaks and in dips. Those at the Fermi level are averaged over about 0.1 eV, so beside a steep edge they take in its tail.", "The rest of the states lies in shells that aren't named, such as most elements' outer s, or in no orbital, as between the atoms. Most metals' empty p shells aren't projected on, so their neighbours' counts and shares take in part of that weight.", "The d shell of La is wide enough to take in part of the neighbours' states, so its weight in the filled states and at the Fermi level can be too high.", "The f shell of La is empty in the free atom, so its count is mixed in from other states, and its weight in the filled states and at the Fermi level depends much on the projection.", "These states are calculated without spin–orbit coupling, which would split Sn 5p."], "values": {"filled_shells": {"La 5d": {"electrons_per_atom": 2.1, "centre_eV": -2.21, "lower_mark_eV": -6.8, "upper_mark_eV": -0.3}, "La 4f": {"electrons_per_atom": 0.2, "centre_eV": -1.71, "lower_mark_eV": -4.8, "upper_mark_eV": -0.2}, "Pd 4d": {"electrons_per_atom": 9.3, "centre_eV": -3.38, "lower_mark_eV": -4.7, "upper_mark_eV": -2.0}, "Sn 5s": {"electrons_per_atom": 1.4, "centre_eV": -7.69, "lower_mark_eV": -9.0, "upper_mark_eV": -2.6}, "Sn 5p": {"electrons_per_atom": 2.7, "centre_eV": -2.79, "lower_mark_eV": -5.0, "upper_mark_eV": -0.5}, "Ge 4s": {"electrons_per_atom": 1.5, "centre_eV": -8.58, "lower_mark_eV": -10.2, "upper_mark_eV": -2.8}, "Ge 4p": {"electrons_per_atom": 2.8, "centre_eV": -3.0, "lower_mark_eV": -6.0, "upper_mark_eV": -0.6}}, "states_at_the_fermi_level_per_eV_per_atom": 0.54, "mean_states_per_eV_per_atom_in_ranges_from_the_fermi_level": {"−1.5 to 0 eV": 0.58, "−0.3 to 0 eV": 0.55, "0 to 0.3 eV": 0.5, "0 to 1.5 eV": 0.42}, "shares_at_the_fermi_level_percent": {"La 5d": 31, "Sn 5p": 30, "Pd 4d": 20, "Ge 4p": 6, "La 4f": 4, "Sn 5s": 3, "Ge 4s": 1, "the rest": 6}, "states_at_the_fermi_level_per_eV_per_atom_of_its_element": {"La 5d": 0.83, "La 4f": 0.1, "Pd 4d": 0.28, "Sn 5s": 0.049, "Sn 5p": 0.54, "Ge 4s": 0.075, "Ge 4p": 0.33}}, "structure": {"cell": {"a": 4.584, "c": 10.489}, "sites": [["La", "2g", 0, 0.5, 0.2559], ["Pd", "1a", 0, 0, 0], ["Pd", "1b", 0.5, 0.5, 0], ["Pd", "2g", 0, 0.5, 0.6204], ["Sn", "1c", 0.5, 0.5, 0.5], ["Sn", "2g", 0, 0.5, 0.871], ["Ge", "1d", 0, 0, 0.5]], "relaxed_in": "r²SCAN", "starting_structure": "a calculated one from the Alexandria database"}, "ground_state": {"method": "r²SCAN", "program": "our DFT code", "energy_above_hull_meV_per_atom": 24, "magnetic_order": "none"}, "notes_on_the_results": {"notes": ["Within 1.5 eV of the Fermi level the density of states, per eV and atom and averaged over about 0.1 eV, is highest (0.78) at −0.80 eV. Within 1.5 eV of the Fermi level it is lowest (0.32) at +1.25 eV."]}, "run_times": {"this_property": ["Our DFT code, r²SCAN single point with density of states (10 atoms, 256 k-points, 1,372-point k-mesh for the density of states): 42 s on 16 vCPUs (AMD EPYC)."]}}